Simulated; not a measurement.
{"formula": "HfVInC", "space_group": "P6_3mc", "property": "Bader charges", "method": {"name": "r²SCAN, with Bader's analysis of the density", "program": "our DFT code", "known_error": "In our tests on over 100 crystals, our DFT code's and VASP's mean charges of an element differed by 0.01 e in the median, and by about 0.3 e at most, in perchlorates, where our DFT code's match a calculation with all the electrons."}, "notes": ["A Bader charge is not an oxidation state: in a salt it's usually smaller, and in an alloy it also counts how the atoms share the space.", "Our own script averages the atoms' charges, and gives any maximum of the density on a bond between two like atoms of a non-metal or metalloid to those atoms.", "Electrons between the atoms, as in an electride, count as an atom's unless the density has a maximum there.", "The values leave out spin–orbit coupling.", "The remaining notes are on the crystal's structure and ground state.", "r²SCAN can give a metal moments that are too large, or that the real one lacks, and can choose the wrong order."], "caution": "The crystal's structure or ground state is in some doubt; see the notes after the results.", "structure": {"cell": {"a": 3.184, "c": 14.132}, "sites": [["Hf", "2b", "1/3", "2/3", 0], ["V", "2b", "1/3", "2/3", 0.3406], ["In", "2b", "1/3", "2/3", 0.6791], ["C", "2a", 0, 0, 0.4099]], "relaxed_in": "r²SCAN", "starting_structure": "a calculated one from the Open Quantum Materials Database"}, "values": {"mean_charges_e": {"Hf": 1.54, "V": 1.21, "In": -0.7, "C": -2.05}, "mean_basin_volumes_Å3": {"Hf": 13.9, "V": 10.6, "In": 24.8, "C": 12.8}}, "ground_state": {"method": "r²SCAN", "program": "our DFT code", "energy_above_hull_meV_per_atom": 68, "magnetic_order": "antiferromagnetic", "kind_of_order_is_decided_in_this_method": false}, "notes_on_the_results": {"notes": ["The remaining notes are on the crystal's structure and ground state.", "The magnetic order is undecided, since the lowest states are too close to rank with confidence."]}, "run_times": {"this_property": ["Our DFT code, r²SCAN single point with Bader charges (8 atoms, 1,024 k-points, spin-polarised): 78 s on 16 vCPUs (Intel Xeon)."]}}